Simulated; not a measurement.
{"formula": "TiV2Mo", "space_group": "Immm", "property": "relaxed structure and formation energy", "method": {"name": "r²SCAN", "program": "dft", "known_error": "On magnetic metals in our tests, it missed measured formation enthalpies by 0.08 eV per atom and volumes by 2% on average. Its competing phases and elements may have used any of our builds. Put on one zero, their energies agreed within 0.13 meV per atom in nine of ten, but about one magnetic run in fifty ended in another state."}, "notes": ["A learned potential took the relaxation's first steps, and DFT finished it. No distortion of lower symmetry was looked for, except any that an order of spins or orbitals brings, so the crystal may be unstable against one.", "The hull is built from a list of measured and predicted phases of these elements, in the same method. Most of those were relaxed by a learned potential and then loosely by DFT, which in a few left the potential's cell as it was.", "In our tests the cohesive energies of 22 transition metals missed by 0.4 eV per atom on average, and a compound carries its elements' errors in proportion.", "The states at the Fermi level are averaged over about 0.1 eV.", "The formation energy is relative to ω-Ti (lower in r²SCAN than its usual form), bcc V and bcc Mo."], "caution": "Some of these results are doubtful; see the notes after them.", "values": {"formation_energy_eV_per_atom": -0.042, "energy_above_hull_meV_per_atom": 36, "cohesive_energy_eV_per_atom": 4.96, "band_gap_eV": 0.0, "states_at_fermi_level_per_eV_per_atom": 1.11, "unenhanced_sommerfeld_coefficient_mJ_per_K2_per_mol_of_atoms": 2.61, "density_g_per_cm3": 6.9, "volume_Å3_per_atom": 14.78, "magnetic_order": "antiferromagnetic", "kind_of_order_is_decided_in_this_method": true, "net_moment_μB_per_formula_unit": 0.0, "dimensions_of_bonding": 3, "is_polar": false, "nearest_neighbours_Å": {"V–Mo": 2.57, "Ti–Mo": 2.69}, "neighbours": {"Ti": "4 Mo at 2.69 Å, 8 V (4 at 2.77 and 4 at 3.01 Å) and 2 Ti at 3.09 Å", "V": "4 Mo (2 at 2.57 and 2 at 3.18 Å), 6 V (4 at 2.70 and 2 at 3.09 Å) and 4 Ti (2 at 2.77 and 2 at 3.01 Å)", "Mo": "8 V (4 at 2.57 and 4 at 3.18 Å), 4 Ti at 2.69 Å and 2 Mo at 3.09 Å"}, "lowest_mixture_of_other_formulas": [{"formula": "V3Mo2", "space_group": "R-3m", "share_of_atoms": 0.625, "formation_energy_eV_per_atom": -0.121, "structure_is_by_analogy": true}, {"formula": "TiV2", "space_group": "I4/mmm", "share_of_atoms": 0.188, "formation_energy_eV_per_atom": -0.016, "structure_is_from": "Alexandria"}, {"formula": "Ti", "share_of_atoms": 0.188}], "energy_above_that_mixture_meV_per_atom": 36}, "structure": {"cell": {"a": 3.092, "b": 4.393, "c": 8.703}, "sites": [["Ti", "2a", 0, 0, 0], ["V", "4j", 0.5, 0, 0.264], ["Mo", "2c", 0.5, 0.5, 0]], "relaxed_in": "r²SCAN", "before_relaxation": {"source": "a calculated one, made by putting other elements into a structure from the Materials Project or the Crystallography Open Database and relaxing it with the learned potential PET-OMat", "space_group": "Immm", "cell": {"a": 3.108, "b": 4.353, "c": 8.786}, "sites": [["Ti", "2a", 0, 0, 0], ["V", "4j", 0.5, 0, 0.2647], ["Mo", "2c", 0.5, 0.5, 0]]}}, "notes_on_the_results": {"notes": ["Another structure of this formula, one from Alexandria in space group P2_1/m, lies 7 meV per atom below the crystal. That structure has a formation energy of −0.050 eV per atom and 14.8 Å³ per atom, and is listed with 8 atoms in its primitive cell. On its own mesh of k-points, that structure's gap is zero in r²SCAN.", "DFT often gives a metal weak moments that the real one lacks, so this one's may not be real."]}, "run_times": {"relaxation_and_ground_state": ["r²SCAN single point, 19 runs: from 3 s (4 atoms, 160 k-points, spin-polarised) to 2.8 min (8 atoms, 2,048 k-points, spin-polarised) on 4 vCPUs, summing to 10 min.", "r²SCAN relaxation, 6 runs (spin-polarised): from 13 s (4 atoms, 648 k-points, 5 steps) to 6.0 min (4 atoms, 4,096 k-points, 7 steps) on 4 vCPUs, summing to 13 min.", "r²SCAN relaxation (4 atoms, 3,645 k-points, spin-polarised, 6 steps): 38 s on 16 vCPUs (AMD EPYC).", "r²SCAN relaxation (4 atoms, 3,645 k-points, spin-polarised, 9 steps): 7 s on one H100 GPU.", "r²SCAN single point with band energies (16 atoms, 1,024 k-points, bands at 162 k-points, spin-polarised): 72 s on 16 vCPUs (AMD EPYC).", "Together these used 2.0 vCPU-hours and 7 s of an H100."]}}